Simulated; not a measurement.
{"formula": "Ti2NbGa", "space_group": "P4/mmm", "property": "orbital make-up of the electronic states", "method": {"name": "r²SCAN, with Löwdin's projections of the states", "program": "our DFT code", "known_error": "In our tests on 61 crystals, our DFT code and VASP agreed within 0.05 eV on a centre and 1 point on a share nine times in ten, but another choice of orbitals often changes a share by 10 to 60% of itself, and typically moves a centre by 0.1 eV, or by 0.3 for an early metal's d and 0.7 for a metal's p."}, "notes": ["Our DFT code projects the states on free atoms' orbitals, made orthogonal by Löwdin's method, and our own script averages over energy, so counts and shares are approximate.", "A shell's centre is the mean energy of the middle 80% of its filled states, over all its element's atoms, and its marks are the means around their 10% and 90% points. Its count includes its share of the bonds, so a formally empty shell has one too.", "Energies are from the Fermi level, and states are counted down to −17 eV. A shell may have gaps between its marks, so its centre is a mean and needn't be a level. Weight in a distant band can pull a mark far out, and the centre too.", "Densities of states are of both spins, and are converged to about 5%, except beside narrow peaks and in dips. Those at the Fermi level are averaged over about 0.1 eV, so beside a steep edge they take in its tail.", "The rest of the states lies in shells that aren't named, such as most elements' outer s, or in no orbital, as between the atoms. Most metals' empty p shells aren't projected on, so their neighbours' counts and shares take in part of that weight."], "caution": "The crystal's structure or ground state is in some doubt; see the notes after the results.", "values": {"filled_shells": {"Ti 3d": {"electrons_per_atom": 2.8, "centre_eV": -1.36, "lower_mark_eV": -3.5, "upper_mark_eV": -0.2}, "Nb 4d": {"electrons_per_atom": 4.5, "centre_eV": -1.57, "lower_mark_eV": -3.6, "upper_mark_eV": -0.4}, "Ga 4s": {"electrons_per_atom": 1.1, "centre_eV": -6.95, "lower_mark_eV": -8.0, "upper_mark_eV": -4.6}, "Ga 4p": {"electrons_per_atom": 2.6, "centre_eV": -2.51, "lower_mark_eV": -4.4, "upper_mark_eV": -0.8}}, "states_at_the_fermi_level_per_eV_per_atom": 1.08, "mean_states_per_eV_per_atom_in_ranges_from_the_fermi_level": {"−1.5 to 0 eV": 1.18, "−0.3 to 0 eV": 1.08, "0 to 0.3 eV": 0.99, "0 to 1.5 eV": 0.73}, "shares_at_the_fermi_level_percent": {"Ti 3d": 56, "Nb 4d": 25, "Ga 4p": 12, "the rest": 7}, "states_at_the_fermi_level_per_eV_per_atom_of_its_element": {"Ti 3d": 1.2, "Nb 4d": 1.1, "Ga 4s": 0.016, "Ga 4p": 0.52}}, "structure": {"cell": {"a": 4.252, "c": 3.626}, "sites": [["Ti", "2e", 0, 0.5, 0.5], ["Nb", "1a", 0, 0, 0], ["Ga", "1c", 0.5, 0.5, 0]], "relaxed_in": "r²SCAN", "starting_structure": "a calculated one from the Alexandria database"}, "ground_state": {"method": "r²SCAN", "program": "our DFT code", "energy_above_hull_meV_per_atom": 40, "magnetic_order": "antiferromagnetic"}, "notes_on_the_results": {"notes": ["Within 1.5 eV of the Fermi level the density of states, per eV and atom and averaged over about 0.1 eV, is highest (1.51) at −1.25 eV. It stays above half of that from −1.78 to +0.33 eV, which reaches beyond those 1.5 eV. Within 1.5 eV of the Fermi level it is lowest (0.47) at +0.60 eV.", "The remaining notes are on the crystal's structure and ground state.", "The crystal lies 40 meV per atom above another structure of this formula, one built by analogy with a form of Ti₂NbAl, in space group Cmcm.", "DFT often gives a metal weak moments that the real one lacks, so this one's may not be real."]}, "run_times": {"this_property": ["Our DFT code, r²SCAN single point with density of states (8 atoms, 320 k-points, 2,304-point k-mesh for the density of states, spin-polarised): 24 s on 16 vCPUs (Intel Xeon)."]}}